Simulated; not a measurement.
{"formula": "Sc6Se5", "space_group": "C2/m", "property": "band gap", "method": {"name": "HSE06, without phonons or spin–orbit coupling", "program": "dft", "known_error": "In our tests HSE06 closed several narrow gaps, of up to 0.3 eV, and an optical one of 0.75 eV. A zero can also be false where the real crystal has a lower symmetry."}, "notes": ["The calculation keeps the crystal's symmetry, so it could miss a gap that needs orbitals or charges to order, or atoms to pair."], "structure": {"cell": {"a": 6.592, "b": 11.411, "c": 6.601, "beta": 109.57}, "sites": [["Sc", "4i", 0.2505, 0, 0.7529], ["Sc", "8j", 0.2471, 0.3335, 0.7455], ["Se", "2a", 0, 0, 0], ["Se", "4g", 0, 0.3309, 0], ["Se", "4h", 0, 0.1654, 0.5]], "relaxed_in": "r²SCAN", "starting_structure": "a calculated one from the Alexandria database"}, "values": {"band_gap_eV": 0.0}, "ground_state": {"method": "r²SCAN", "program": "dft", "energy_above_hull_meV_per_atom": 58, "band_gap_eV": 0.0, "magnetic_order": "none"}, "run_times": {"this_property": ["HSE06 single point with band energies (11 atoms, 4×4×4 k-mesh, bands at 11 k-points): 3.7 min on 16 vCPUs (AMD EPYC)."]}}